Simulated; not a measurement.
{"series": "Responses to fields and strains: AlN with n Mg on cation sites and n Ti on cation sites, in a cell of 48 formula units, as a film at 0% strain", "what_changes": "the number n", "about": "These values are gathered from the members' own records, and the series may have further members that aren't given here. A pair of members is compared in the methods that have both. The methods disagree on it if two put it in opposite orders, each by more than any stated margin, and it's otherwise too close to tell if one is within that margin. Signs are counted likewise. A percentage is null where the mean size is within the margin. Agreement between methods doesn't show that they're right.", "quantities": [{"quantity": "the wurtzite phase's static permittivity along c", "methods_and_checks": ["DFT, for one domain at 0 K, from structures that the learned potential PET-MAD proposed. Each functional has its own relaxations. Against measurements, the static permittivity of stress-free cells in r²SCAN+rVV10 had errors of −35 to +15% (9 values) in AlN and its alloys."], "members": [{"member": "n = 0 (Al48N48)", "r²SCAN+rVV10": 9.15, "r²SCAN": 9.17, "PBEsol": 9.8, "LDA": 9.53}, {"member": "n = 4 (Al40Mg4Ti4N48)", "r²SCAN+rVV10": 10.92, "r²SCAN": 10.94, "PBEsol": 11.77, "LDA": 11.51}, {"member": "n = 8 (Al32Mg8Ti8N48)", "r²SCAN+rVV10": 11.67, "r²SCAN": 11.68, "PBEsol": 12.6, "LDA": 12.36}], "agreement": {"margin": 0.05, "all methods": {"on_each_member's_sign": {"agree": 3, "disagree": 0}, "on_each_pair's_order": {"agree": 3, "disagree": 0}}, "r²SCAN against r²SCAN+rVV10": {"on_each_member's_sign": {"agree": 3, "disagree": 0}, "on_each_pair's_order": {"agree": 3, "disagree": 0}, "mean_difference": 0.0167, "mean_absolute_difference_as_percent_of_the_mean_size": 0.2, "mean_absolute_difference_in_changes_between_members_as_percent_of_their_mean_size": 0.4}, "PBEsol against r²SCAN+rVV10": {"on_each_member's_sign": {"agree": 3, "disagree": 0}, "on_each_pair's_order": {"agree": 3, "disagree": 0}, "mean_difference": 0.81, "mean_absolute_difference_as_percent_of_the_mean_size": 7.7, "mean_absolute_difference_in_changes_between_members_as_percent_of_their_mean_size": 11.1}, "LDA against r²SCAN+rVV10": {"on_each_member's_sign": {"agree": 3, "disagree": 0}, "on_each_pair's_order": {"agree": 3, "disagree": 0}, "mean_difference": 0.553, "mean_absolute_difference_as_percent_of_the_mean_size": 5.2, "mean_absolute_difference_in_changes_between_members_as_percent_of_their_mean_size": 12.3}}}, {"quantity": "the wurtzite phase's e33, in C/m²", "methods_and_checks": ["DFT, for one domain at 0 K, from structures that the learned potential PET-MAD proposed. Each functional has its own relaxations. Against measurements, the constants e of stress-free cells in r²SCAN+rVV10 had errors of −13 to +24% (14 values) in AlN and its alloys."], "members": [{"member": "n = 0 (Al48N48)", "r²SCAN+rVV10": 1.51, "r²SCAN": 1.47, "PBEsol": 1.59, "LDA": 1.65}, {"member": "n = 4 (Al40Mg4Ti4N48)", "r²SCAN+rVV10": 1.83, "r²SCAN": 1.77, "PBEsol": 1.93, "LDA": 2.02}, {"member": "n = 8 (Al32Mg8Ti8N48)", "r²SCAN+rVV10": 1.9, "r²SCAN": 1.82, "PBEsol": 1.98, "LDA": 2.11}], "agreement": {"margin": 0.015, "all methods": {"on_each_member's_sign": {"agree": 3, "disagree": 0}, "on_each_pair's_order": {"agree": 3, "disagree": 0}}, "r²SCAN against r²SCAN+rVV10": {"on_each_member's_sign": {"agree": 3, "disagree": 0}, "on_each_pair's_order": {"agree": 3, "disagree": 0}, "mean_difference": -0.06, "mean_absolute_difference_as_percent_of_the_mean_size": 3.4, "mean_absolute_difference_in_changes_between_members_as_percent_of_their_mean_size": 10.3}, "PBEsol against r²SCAN+rVV10": {"on_each_member's_sign": {"agree": 3, "disagree": 0}, "on_each_pair's_order": {"agree": 3, "disagree": 0}, "mean_difference": 0.0867, "mean_absolute_difference_as_percent_of_the_mean_size": 5.0, "mean_absolute_difference_in_changes_between_members_as_percent_of_their_mean_size": 5.1}, "LDA against r²SCAN+rVV10": {"on_each_member's_sign": {"agree": 3, "disagree": 0}, "on_each_pair's_order": {"agree": 3, "disagree": 0}, "mean_difference": 0.18, "mean_absolute_difference_as_percent_of_the_mean_size": 10.3, "mean_absolute_difference_in_changes_between_members_as_percent_of_their_mean_size": 17.9}}}, {"quantity": "the wurtzite phase's d33 with its plane clamped, in pm/V", "methods_and_checks": ["DFT, for one domain at 0 K, from structures that the learned potential PET-MAD proposed. Each functional has its own relaxations. Against measurements, the constants d of stress-free cells in r²SCAN+rVV10 had errors of −22 to +28% (9 values) in AlN and its alloys."], "members": [{"member": "n = 0 (Al48N48)", "r²SCAN+rVV10": 3.93, "r²SCAN": 3.82, "PBEsol": 4.48, "LDA": 4.44}, {"member": "n = 4 (Al40Mg4Ti4N48)", "r²SCAN+rVV10": 5.88, "r²SCAN": 5.68, "PBEsol": 6.79, "LDA": 6.83}, {"member": "n = 8 (Al32Mg8Ti8N48)", "r²SCAN+rVV10": 7.33, "r²SCAN": 6.98, "PBEsol": 8.44, "LDA": 8.75}], "agreement": {"margin": 0.05, "all methods": {"on_each_member's_sign": {"agree": 3, "disagree": 0}, "on_each_pair's_order": {"agree": 3, "disagree": 0}}, "r²SCAN against r²SCAN+rVV10": {"on_each_member's_sign": {"agree": 3, "disagree": 0}, "on_each_pair's_order": {"agree": 3, "disagree": 0}, "mean_difference": -0.22, "mean_absolute_difference_as_percent_of_the_mean_size": 3.9, "mean_absolute_difference_in_changes_between_members_as_percent_of_their_mean_size": 7.1}, "PBEsol against r²SCAN+rVV10": {"on_each_member's_sign": {"agree": 3, "disagree": 0}, "on_each_pair's_order": {"agree": 3, "disagree": 0}, "mean_difference": 0.857, "mean_absolute_difference_as_percent_of_the_mean_size": 15.0, "mean_absolute_difference_in_changes_between_members_as_percent_of_their_mean_size": 16.5}, "LDA against r²SCAN+rVV10": {"on_each_member's_sign": {"agree": 3, "disagree": 0}, "on_each_pair's_order": {"agree": 3, "disagree": 0}, "mean_difference": 0.96, "mean_absolute_difference_as_percent_of_the_mean_size": 16.8, "mean_absolute_difference_in_changes_between_members_as_percent_of_their_mean_size": 26.8}}}, {"quantity": "the wurtzite phase's thickness coupling kt², in %", "methods_and_checks": ["DFT, for one domain at 0 K, from structures that the learned potential PET-MAD proposed. Each functional has its own relaxations. Against measurements, the coupling of stress-free cells in r²SCAN+rVV10 had errors of −4 to +94% (7 values) in AlN and its alloys."], "members": [{"member": "n = 0 (Al48N48)", "r²SCAN+rVV10": 6.8, "r²SCAN": 6.5, "PBEsol": 7.6, "LDA": 8.0}, {"member": "n = 4 (Al40Mg4Ti4N48)", "r²SCAN+rVV10": 10.0, "r²SCAN": 9.4, "PBEsol": 11.2, "LDA": 11.9}, {"member": "n = 8 (Al32Mg8Ti8N48)", "r²SCAN+rVV10": 11.9, "r²SCAN": 10.9, "PBEsol": 13.0, "LDA": 14.4}], "agreement": {"margin": 0.15, "all methods": {"on_each_member's_sign": {"agree": 3, "disagree": 0}, "on_each_pair's_order": {"agree": 3, "disagree": 0}}, "r²SCAN against r²SCAN+rVV10": {"on_each_member's_sign": {"agree": 3, "disagree": 0}, "on_each_pair's_order": {"agree": 3, "disagree": 0}, "mean_difference": -0.633, "mean_absolute_difference_as_percent_of_the_mean_size": 6.6, "mean_absolute_difference_in_changes_between_members_as_percent_of_their_mean_size": 13.7}, "PBEsol against r²SCAN+rVV10": {"on_each_member's_sign": {"agree": 3, "disagree": 0}, "on_each_pair's_order": {"agree": 3, "disagree": 0}, "mean_difference": 1.03, "mean_absolute_difference_as_percent_of_the_mean_size": 10.8, "mean_absolute_difference_in_changes_between_members_as_percent_of_their_mean_size": 7.8}, "LDA against r²SCAN+rVV10": {"on_each_member's_sign": {"agree": 3, "disagree": 0}, "on_each_pair's_order": {"agree": 3, "disagree": 0}, "mean_difference": 1.87, "mean_absolute_difference_as_percent_of_the_mean_size": 19.5, "mean_absolute_difference_in_changes_between_members_as_percent_of_their_mean_size": 25.5}}}, {"quantity": "the wurtzite phase's C33, in GPa", "methods_and_checks": ["DFT, for one domain at 0 K, from structures that the learned potential PET-MAD proposed. Each functional has its own relaxations. Against measurements, the stiffness of stress-free cells in r²SCAN+rVV10 had errors of −16 to +14% (19 values) in AlN and its alloys."], "members": [{"member": "n = 0 (Al48N48)", "r²SCAN+rVV10": 384.0, "r²SCAN": 384.0, "PBEsol": 354.0, "LDA": 371.0}, {"member": "n = 4 (Al40Mg4Ti4N48)", "r²SCAN+rVV10": 312.0, "r²SCAN": 312.0, "PBEsol": 285.0, "LDA": 296.0}, {"member": "n = 8 (Al32Mg8Ti8N48)", "r²SCAN+rVV10": 259.0, "r²SCAN": 261.0, "PBEsol": 235.0, "LDA": 241.0}], "agreement": {"margin": 1.5, "all methods": {"on_each_member's_sign": {"agree": 3, "disagree": 0}, "on_each_pair's_order": {"agree": 3, "disagree": 0}}, "r²SCAN against r²SCAN+rVV10": {"on_each_member's_sign": {"agree": 3, "disagree": 0}, "on_each_pair's_order": {"agree": 3, "disagree": 0}, "mean_difference": 0.667, "mean_absolute_difference_as_percent_of_the_mean_size": 0.2, "mean_absolute_difference_in_changes_between_members_as_percent_of_their_mean_size": 1.6}, "PBEsol against r²SCAN+rVV10": {"on_each_member's_sign": {"agree": 3, "disagree": 0}, "on_each_pair's_order": {"agree": 3, "disagree": 0}, "mean_difference": -27.0, "mean_absolute_difference_as_percent_of_the_mean_size": 8.5, "mean_absolute_difference_in_changes_between_members_as_percent_of_their_mean_size": 4.8}, "LDA against r²SCAN+rVV10": {"on_each_member's_sign": {"agree": 3, "disagree": 0}, "on_each_pair's_order": {"agree": 3, "disagree": 0}, "mean_difference": -15.7, "mean_absolute_difference_as_percent_of_the_mean_size": 4.9, "mean_absolute_difference_in_changes_between_members_as_percent_of_their_mean_size": 4.0}}}]}